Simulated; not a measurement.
{"formula": "AgAu5", "space_group": "P-62m", "property": "relaxed structure and formation energy", "method": {"name": "r²SCAN", "program": "dft", "known_error": "On alloys and other crystals with few anions or none in our tests, it missed measured formation enthalpies by 0.05 eV per atom and volumes by 1.5% on average. Its competing phases and elements may have used any of our builds. Put on one zero, their energies agreed within 0.13 meV per atom in nine of ten, but about one magnetic run in fifty ended in another state."}, "notes": ["A learned potential took the relaxation's first steps, and DFT finished it. No distortion of lower symmetry was looked for, except any that an order of spins or orbitals brings, so the crystal may be unstable against one.", "The values with spin–orbit coupling rest on a further run, with no atom moved. All the others leave it out.", "The hull is built from a list of measured and predicted phases of these elements, in the same method. Most of those were relaxed by a learned potential and then loosely by DFT, which in a few left the potential's cell as it was.", "In our tests the cohesive energies of 22 transition metals missed by 0.4 eV per atom on average, and a compound carries its elements' errors in proportion.", "The states at the Fermi level are averaged over about 0.1 eV.", "A label such as Au1 counts that element's sites, in the structure's order.", "The formation energy is relative to fcc Ag and fcc Au."], "values": {"formation_energy_eV_per_atom": -0.032, "energy_above_hull_meV_per_atom": 9, "cohesive_energy_eV_per_atom": 3.36, "band_gap_eV": 0.0, "states_at_fermi_level_per_eV_per_atom": 0.27, "unenhanced_sommerfeld_coefficient_mJ_per_K2_per_mol_of_atoms": 0.64, "density_g_per_cm3": 17.26, "volume_Å3_per_atom": 17.52, "magnetic_order": "none", "formation_energy_with_spin_orbit_eV_per_atom": -0.028, "band_gap_with_spin_orbit_eV": 0.0, "states_at_fermi_level_with_spin_orbit_per_eV_per_atom": 0.29, "dimensions_of_bonding": 3, "is_polar": false, "nearest_neighbours_Å": {"Ag–Au": 2.89, "Au–Au": 2.89}, "neighbours": {"Ag": "12 Au (6 at 2.89 and 6 at 2.94 Å) [anticuboctahedron]", "Au1": "3 Ag at 2.89 Å and 9 Au (3 at 2.89 and 6 at 2.94 Å) [anticuboctahedron]", "Au2": "10 Au (4 at 2.89, 2 at 2.90 and 4 at 2.94 Å) and 2 Ag at 2.94 Å [anticuboctahedron]"}, "lowest_mixture_of_other_formulas": [{"formula": "AgAu8", "space_group": "I4/mmm", "share_of_atoms": 0.6, "formation_energy_eV_per_atom": -0.028, "structure_is_from": "Alexandria"}, {"formula": "AgAu3", "space_group": "Pm-3m", "share_of_atoms": 0.4, "formation_energy_eV_per_atom": -0.06, "structure_is_from": "the Materials Project"}], "energy_above_that_mixture_meV_per_atom": 9}, "structure": {"cell": {"a": 5.014, "c": 4.829}, "sites": [["Ag", "1a", 0, 0, 0], ["Au", "2c", "1/3", "2/3", 0], ["Au", "3g", 0.3336, 0, 0.5]], "relaxed_in": "r²SCAN", "before_relaxation": {"source": "a calculated one from the Alexandria database", "space_group": "P-62m", "cell": {"a": 5.057, "c": 4.893}, "sites": [["Ag", "1a", 0, 0, 0], ["Au", "2c", "1/3", "2/3", 0], ["Au", "3g", 0.334, 0, 0.5]]}}, "notes_on_the_results": {"notes": ["Another structure of this formula, one from Alexandria in space group Cm, lies 7 meV per atom above the crystal.", "No lower state came from starting with parallel spins."]}, "run_times": {"relaxation_and_ground_state": ["The learned potential PET-MAD, first guess at the structure, which DFT may not use (6 atoms): 9 s on 4 vCPUs (Intel Xeon).", "r²SCAN single point, 5 runs (6 atoms): from 11 s (5×5×5 k-mesh, spin-polarised) to 26 s (10×10×10 k-mesh) on 4 vCPUs (Intel Xeon), summing to 89 s.", "r²SCAN relaxation (6 atoms, 8×8×8 k-mesh, 5 steps): 39 s on 4 vCPUs (Intel Xeon).", "r²SCAN relaxation (6 atoms, 10×10×10 k-mesh, 5 steps): 12 s on 16 vCPUs (Intel Xeon).", "r²SCAN single point with band energies (6 atoms, 8×8×8 k-mesh, bands at 188 k-points): 47 s on 4 vCPUs (Intel Xeon).", "r²SCAN single point with density of states (6 atoms, 6×6×6 k-mesh, 12×12×12 k-mesh for the density of states): 30 s on 4 vCPUs (Intel Xeon).", "r²SCAN+SOC single point with density of states (6 atoms, 6×6×6 k-mesh, 12×12×12 k-mesh for the density of states): 25 s on 16 vCPUs (Intel Xeon).", "Together these used 24 vCPU-minutes."]}}